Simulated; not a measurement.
{"material": "amorphous SiO₂/largely crystalline HfO₂ with an oxide layer of 50% Ce and 50% Ge", "family": "dipole layers between amorphous silica and largely crystalline hafnia", "design": {"dopant": "Ge", "codopant": "Ce", "share": 50}, "added_cations_1e14_per_cm2": {"Ce": 3.63, "Ge": 3.63}, "method": "Learned potentials made this structure. NEP89 quenched the two films, and PET-MAD relaxed them, and then, with every mass set to 25 u, melted the middle of the stack at 5000 K, held it at 3200 K for 4.5 ps, cooled it to 1400 K in 9 ps and then to 100 K, and relaxed it. r²SCAN at 500 eV (PAW, Γ point, dipole correction) then relaxed it for up to 12 steps, towards 0.12 eV/Å. Atoms tagged 0 stayed where the potentials put them, and those tagged 2 moved as one body. The undoped stacks' and crystalline oxides' values were calculated beforehand in the DFT code, with the same PAW files. A threshold shift is the vacuum step of a blank, which is the same stack with a layer of HfO₂, less this stack's.", "check_against_measurements": "This method missed its check: for six elements, differences between mean shifts were 0.32 V off, where 0.25 was allowed and predicting no change gives 0.44. That supports a large change's direction, and not its size. The other quantities are unchecked. No measured shift was compared for Ce. No measured shift was compared for Ge.", "limits": "There is no silicon channel, gate metal or fixed charge, and the layer was put at the interface by hand. The potentials have no explicit long-range electrostatics. PET-MAD's energies favour large dipoles more than r²SCAN's do, so it probably exaggerates differences between layers. The slab's free faces can set its gap. The melt's height is fixed by an assumed volume for each oxide, which the added thickness mostly repeats.", "note": "This is one small glass. Its step scatters from glass to glass by 0.6 to 1.2 V, depending on the layer, so only the mean of many is a prediction. A state's shares are as the DFT code divides it among the atoms, and another division would give other shares.", "zero_of_the_shifts": "The blank only adds HfO₂ to HfO₂, which should shift nothing, yet its vacuum step lies 0.26 ± 0.05 V from that of the stack with no layer, for an unknown cause. So the zero of these shifts is unsure by about that much, and those from the blank were mostly more negative than the measured ones.", "threshold_shift_of_all_cells_V": {"mean": -0.392, "standard_error": 0.061, "cells": 122, "mean_from_the_stack_with_no_layer": -0.126}, "r2SCAN": {"vacuum_step_hafnia_less_silica_eV": -1.981, "slab_gap_eV": 1.15, "highest_filled_state_shares": {"O": 0.92, "Si": 0.0, "Hf": 0.03, "Ge": 0.0, "Ce": 0.05}, "lowest_empty_state_shares": {"O": 0.03, "Si": 0.0, "Hf": 0.0, "Ge": 0.0, "Ce": 0.97}, "threshold_shift_V": 0.204, "largest_force_left_eV_per_angstrom": 0.111, "dopants": {"Ce": {"effective_coordination_number": 4.38, "oxygen_bond_angstrom": 2.187, "share_of_its_oxygens_on_Si": 0.44, "share_of_its_oxygens_on_Hf": 0.44}, "Ge": {"effective_coordination_number": 3.97, "oxygen_bond_angstrom": 1.75, "share_of_its_oxygens_on_Si": 0.4, "share_of_its_oxygens_on_Hf": 0.4}}, "Si_O_Si_bridges": 39, "oxygens_on_one_Si": 18, "O_O_bonds": 0}, "structure_from_the_learned_potentials": {"cell_angstrom": [10.5, 10.5, 30.0], "elements": "O O Si O Si Si Si O O O O Si O O O O O O O Si O Si O Si O Si Si O O Si O Si O O O O O Si O O Si O Si Si O O Si O O O O Si Si O O O Si O Si O O O O O O O O Si O Si Si O O O O O Hf O O Hf Hf Hf O O Hf O O O O O Hf O O Hf Hf Hf Hf O O O O O Hf O Hf O O O Hf O O O O O O O Hf Hf Hf Hf Hf O Hf Hf O O O O O O Hf O O Hf O O O Hf O O Hf O O O Ge O O O O O O Ce O O Ge O O Ce O Ge Ce O O Ce O Ge O O", "tags": "101011100100100101101010100100100100001110111010000001001110011101100010112121111111211222211212121111211221211222221111112121111111211112211111111111111111111111111111", "positions_angstrom": [[3.436, 1.05, 10.031], [4.858, 1.587, 7.806], [4.891, 6.733, 9.708], [4.294, 5.002, 6.885], [0.527, 3.52, 11.698], [4.483, 8.18, 13.774], [8.036, 8.307, 16.456], [9.667, 4.363, 6.289], [8.791, 8.791, 8.432], [2.881, 0.392, 12.695], [9.619, 6.216, 7.952], [8.195, 3.984, 6.91], [4.073, 5.69, 10.652], [8.882, 0.385, 5.338], [7.023, 5.058, 6.554], [9.835, 3.325, 10.642], [2.601, 3.229, 6.073], [5.742, 8.865, 12.95], [1.675, 4.548, 11.151], [2.325, 1.642, 6.174], [3.228, 5.125, 13.171], [7.65, 1.052, 6.184], [9.901, 9.666, 19.569], [9.894, 7.629, 8.689], [7.802, 7.306, 12.179], [5.708, 5.776, 7.141], [1.197, 8.036, 6.413], [10.282, 6.571, 12.596], [0.794, 8.129, 8.01], [0.125, 5.529, 6.858], [5.712, 7.809, 10.587], [8.999, 10.402, 8.438], [2.305, 1.253, 7.777], [0.146, 3.98, 13.203], [0.942, 1.291, 5.431], [7.701, 0.554, 7.736], [5.988, 5.991, 8.729], [3.509, 1.893, 8.684], [7.644, 9.602, 11.234], [2.231, 5.723, 18.013], [3.253, 4.656, 11.625], [0.524, 9.231, 5.56], [6.702, 8.396, 11.728], [6.758, 2.188, 12.121], [6.49, 8.934, 16.616], [8.339, 3.732, 8.506], [5.353, 8.306, 17.688], [3.242, 3.494, 8.693], [4.696, 9.592, 7.25], [5.389, 7.23, 6.48], [7.774, 2.646, 6.131], [4.857, 0.524, 6.548], [4.173, 8.086, 7.157], [8.475, 5.428, 10.656], [3.883, 7.493, 8.651], [3.593, 0.827, 5.565], [8.407, 3.91, 10.13], [5.574, 1.079, 11.804], [9.131, 6.673, 11.472], [1.544, 5.079, 7.519], [6.196, 0.616, 5.65], [8.169, 1.346, 12.347], [3.939, 3.192, 11.612], [9.9, 7.506, 10.29], [0.556, 6.672, 5.792], [9.188, 0.574, 9.89], [5.19, 6.691, 17.515], [10.387, 0.167, 5.918], [2.803, 8.039, 6.297], [2.924, 4.26, 7.288], [8.842, 0.169, 11.418], [10.269, 0.291, 7.528], [5.246, 2.821, 21.363], [8.699, 1.091, 21.873], [6.249, 4.586, 22.838], [6.183, 2.919, 13.446], [1.974, 6.332, 23.815], [3.099, 2.986, 18.224], [5.896, 8.544, 19.172], [1.867, 6.316, 20.032], [7.325, 5.859, 17.723], [9.605, 0.948, 15.925], [7.256, 1.446, 15.832], [6.092, 4.365, 18.586], [9.659, 1.084, 23.593], [8.104, 2.865, 20.035], [0.884, 4.524, 20.76], [6.247, 1.085, 22.846], [8.445, 2.833, 23.94], [3.304, 8.084, 23.777], [7.137, 6.338, 22.22], [7.955, 6.138, 20.034], [4.264, 4.076, 16.223], [1.974, 9.829, 23.819], [4.179, 8.035, 21.89], [7.138, 2.835, 22.221], [1.91, 2.846, 19.926], [8.443, 6.328, 23.936], [0.77, 1.191, 20.23], [8.795, 1.424, 17.866], [8.574, 8.114, 21.757], [2.679, 9.856, 21.956], [9.661, 4.584, 23.58], [0.645, 0.541, 14.478], [0.499, 4.845, 17.246], [3.3, 1.082, 23.766], [0.223, 2.826, 22.877], [5.244, 6.326, 21.381], [7.138, 9.836, 22.224], [8.63, 4.562, 21.877], [2.77, 6.286, 21.986], [8.443, 9.83, 23.946], [0.222, 6.331, 22.88], [0.221, 9.83, 22.888], [6.247, 8.086, 22.847], [0.934, 4.579, 24.653], [4.282, 4.59, 21.958], [4.205, 1.121, 21.99], [5.323, 0.009, 19.304], [9.431, 4.482, 19.952], [7.292, 2.761, 17.557], [0.346, 3.379, 18.678], [9.66, 8.084, 23.589], [9.338, 7.768, 19.825], [3.302, 4.586, 23.765], [8.028, 4.879, 13.71], [0.695, 7.887, 20.714], [3.159, 7.999, 20.13], [10.305, 5.532, 15.462], [8.399, 7.803, 17.993], [4.201, 4.861, 18.129], [5.158, 9.849, 21.397], [0.934, 1.084, 24.662], [9.126, 0.99, 19.806], [4.333, 9.589, 17.579], [1.599, 7.843, 15.391], [10.441, 6.184, 19.022], [1.973, 2.831, 23.813], [0.933, 8.078, 24.66], [3.439, 1.314, 15.822], [1.56, 9.659, 20.086], [3.438, 4.705, 20.052], [5.819, 1.447, 17.985], [2.762, 2.786, 21.904], [3.862, 1.444, 11.655], [7.259, 0.06, 20.17], [8.812, 4.53, 17.923], [0.707, 0.712, 16.995], [1.536, 3.654, 16.019], [5.109, 6.814, 14.406], [10.256, 10.182, 12.081], [2.051, 9.729, 16.278], [9.4, 2.911, 15.508], [4.201, 9.308, 14.939], [1.089, 0.615, 12.808], [1.747, 9.106, 18.24], [6.952, 4.346, 16.268], [6.008, 4.903, 14.415], [7.144, 3.157, 10.851], [9.462, 4.314, 14.472], [1.564, 6.526, 13.772], [7.695, 6.818, 15.919], [3.552, 0.858, 20.0], [5.512, 0.433, 15.628], [3.103, 7.88, 12.997], [2.985, 2.853, 16.437], [1.2, 2.065, 11.842], [8.936, 9.47, 15.852]]}, "structure_after_r2SCAN": {"cell_angstrom": [10.5, 10.5, 30.0], "elements": "O O Si O Si Si Si O O O O Si O O O O O O O Si O Si O Si O Si Si O O Si O Si O O O O O Si O O Si O Si Si O O Si O O O O Si Si O O O Si O Si O O O O O O O O Si O Si Si O O O O O Hf O O Hf Hf Hf O O Hf O O O O O Hf O O Hf Hf Hf Hf O O O O O Hf O Hf O O O Hf O O O O O O O Hf Hf Hf Hf Hf O Hf Hf O O O O O O Hf O O Hf O O O Hf O O Hf O O O Ge O O O O O O Ce O O Ge O O Ce O Ge Ce O O Ce O Ge O O", "tags": "101011100100100101101010100100100100001110111010000001001110011101100010112121111111211222211212121111211221211222221111112121111111211112211111111111111111111111111111", "positions_angstrom": [[3.554, 1.092, 10.049], [4.858, 1.587, 7.806], [4.921, 6.759, 9.698], [4.294, 5.002, 6.885], [0.655, 3.445, 11.576], [4.741, 8.239, 13.753], [8.557, 8.385, 16.323], [9.667, 4.363, 6.289], [8.791, 8.791, 8.432], [3.026, 0.452, 12.682], [9.619, 6.216, 7.952], [8.195, 3.984, 6.91], [4.129, 5.717, 10.655], [8.882, 0.385, 5.338], [7.023, 5.058, 6.554], [9.882, 3.366, 10.613], [2.601, 3.229, 6.073], [5.961, 8.951, 12.915], [1.768, 4.487, 11.015], [2.325, 1.642, 6.174], [3.142, 5.28, 13.096], [7.65, 1.052, 6.184], [10.51, 9.777, 19.486], [9.894, 7.629, 8.689], [7.871, 7.246, 12.201], [5.708, 5.776, 7.141], [1.197, 8.036, 6.413], [10.362, 6.391, 12.529], [0.794, 8.129, 8.01], [0.125, 5.529, 6.858], [5.785, 7.808, 10.584], [8.999, 10.402, 8.438], [2.305, 1.253, 7.777], [0.405, 3.665, 13.162], [0.942, 1.291, 5.431], [7.701, 0.554, 7.736], [5.988, 5.991, 8.729], [3.509, 1.893, 8.684], [7.818, 9.526, 11.162], [2.797, 5.758, 17.873], [3.283, 4.691, 11.6], [0.524, 9.231, 5.56], [6.834, 8.374, 11.681], [6.915, 2.154, 12.144], [7.009, 9.011, 16.485], [8.339, 3.732, 8.506], [5.893, 8.418, 17.608], [3.242, 3.494, 8.693], [4.696, 9.592, 7.25], [5.389, 7.23, 6.48], [7.774, 2.646, 6.131], [4.857, 0.524, 6.548], [4.173, 8.086, 7.157], [8.46, 5.439, 10.599], [3.883, 7.493, 8.651], [3.593, 0.827, 5.565], [8.447, 3.911, 10.113], [5.696, 1.1, 11.819], [9.191, 6.609, 11.452], [1.544, 5.079, 7.519], [6.196, 0.616, 5.65], [8.302, 1.271, 12.334], [4.041, 3.258, 11.754], [9.931, 7.5, 10.294], [0.556, 6.672, 5.792], [9.268, 0.592, 9.872], [5.726, 6.799, 17.437], [10.387, 0.167, 5.918], [2.803, 8.039, 6.297], [2.924, 4.26, 7.288], [8.982, 0.119, 11.386], [10.269, 0.291, 7.528], [5.903, 2.94, 21.246], [9.36, 1.137, 21.757], [6.908, 4.698, 22.714], [6.416, 2.861, 13.513], [2.633, 6.444, 23.691], [3.671, 3.054, 18.093], [6.506, 8.669, 19.059], [2.488, 6.419, 19.895], [7.874, 5.96, 17.602], [10.074, 1.001, 15.85], [7.786, 1.466, 15.634], [6.68, 4.429, 18.411], [10.318, 1.196, 23.469], [8.762, 2.976, 20.068], [1.513, 4.643, 20.636], [6.906, 1.198, 22.721], [9.104, 2.946, 23.815], [3.962, 8.196, 23.652], [7.796, 6.45, 22.096], [8.557, 6.258, 19.924], [4.778, 4.142, 16.064], [2.633, 9.942, 23.694], [4.832, 8.146, 21.761], [7.796, 2.947, 22.096], [2.527, 2.951, 19.825], [9.102, 6.44, 23.811], [1.412, 1.29, 20.13], [9.293, 1.506, 17.784], [9.225, 8.228, 21.626], [3.328, 9.956, 21.833], [10.32, 4.696, 23.456], [0.877, 0.706, 14.325], [1.023, 4.894, 17.135], [3.958, 1.194, 23.642], [0.881, 2.938, 22.752], [5.894, 6.437, 21.262], [7.796, 9.948, 22.099], [9.285, 4.733, 21.772], [3.415, 6.388, 21.856], [9.101, 9.942, 23.822], [0.88, 6.444, 22.755], [0.88, 9.942, 22.764], [6.905, 8.198, 22.723], [1.593, 4.691, 24.529], [4.937, 4.707, 21.834], [4.874, 1.238, 21.877], [5.961, 0.154, 19.174], [10.035, 4.602, 19.857], [7.895, 2.88, 17.281], [0.904, 3.46, 18.597], [10.318, 8.196, 23.464], [9.946, 7.877, 19.679], [3.96, 4.698, 23.641], [8.414, 4.763, 13.594], [1.298, 7.961, 20.593], [3.788, 8.086, 20.008], [10.761, 5.525, 15.323], [8.964, 7.896, 17.849], [4.772, 4.927, 17.985], [5.806, 9.962, 21.279], [1.593, 1.196, 24.538], [9.762, 1.114, 19.693], [4.899, 9.721, 17.503], [1.803, 7.971, 15.392], [11.035, 6.278, 18.882], [2.632, 2.943, 23.689], [1.592, 8.19, 24.536], [3.963, 1.373, 15.713], [2.158, 9.747, 20.019], [4.078, 4.804, 19.912], [6.409, 1.54, 17.76], [3.413, 2.905, 21.781], [4.002, 1.509, 11.655], [7.885, 0.193, 20.042], [9.351, 4.628, 17.829], [1.198, 0.768, 16.891], [2.01, 3.647, 15.935], [5.336, 6.816, 14.268], [10.403, 10.128, 12.045], [2.549, 9.8, 16.218], [9.726, 3.039, 15.651], [4.578, 9.314, 14.978], [1.244, 0.65, 12.645], [2.326, 9.172, 18.176], [7.45, 4.515, 16.1], [6.418, 4.973, 14.282], [7.229, 3.146, 10.887], [9.855, 4.294, 14.411], [1.691, 6.77, 13.695], [8.22, 6.907, 15.772], [4.218, 0.999, 19.894], [6.006, 0.49, 15.527], [3.331, 8.058, 13.007], [3.507, 2.922, 16.311], [1.3, 1.962, 11.508], [9.442, 9.545, 15.708]]}, "run_times": ["melt and quench of 2 cells with the learned potential PET-MAD, 64 runs (168 atoms): 2,917 to 5,629 s each on 4 vCPUs (AMD EPYC, Intel Xeon).", "r²SCAN relaxation, 128 runs (168 atoms): 474 to 12,619 s each on 16 vCPUs (AMD EPYC, Intel Xeon).", "HSE06 single point, 4 runs (168 atoms): 518 to 1,249 s each on 16 vCPUs (AMD EPYC, Intel Xeon)."]}